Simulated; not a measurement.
{"subject": "Diffusion of S in place of W, with one W vacancy, along the (211) twin boundary of WSi2 (C11b)", "series": ["Vacancies, alone or with a guest, diffusing along the (211) twin boundary of WSi2 (C11b), in which the moving element changes", "Diffusion of S in place of W, with one W vacancy, along grain boundaries of WSi2 (C11b), in which the boundary changes"], "method": "Plane-wave PAW r²SCAN, at a cutoff of 330 eV, with no spin–orbit coupling, zero-point energy, tunnelling or entropy. The periodic cell has 162 sites and one defect, 8.4 Å from its images. Its size is fixed, as are the atoms at its second boundary, 12.9 Å away. The perfect crystal's cell has 81 sites, and meshes that are about as dense. The perfect crystal's lowest form was also relaxed in r²SCAN in a cell of 432 sites. That changes its lowest energy by -0.19 eV in r²SCAN, -0.19 eV in PBEsol and -0.20 eV in RPBE, and the segregation energies count from there. The perfect crystal's barriers are still the smaller cell's. A learned potential proposed the defect's forms and the hops between them, some of several atoms at once, within about 4.5 Å of the boundary. An optimiser of ours then relaxed on r²SCAN's forces the forms that might be lowest, and the forms and saddles of the lowest routes, aiming at 0.03 eV/Å, on 4 k-points and with a Gaussian smearing of 0.25 eV. Those runs had no spin. It passed by those of the host's hops that the potential, corrected by the case's DFT results, put about 0.3 eV or more under their route's top. For some lesser hop it found only a path that stays under the route's top, and no saddle. Hops in which atoms pass from site to site in a ring round the cell, or that take an antisite about half its width from the rest of the defect, were left out. Each relaxed hop was traced from end to end, in steps that move no atom by more than about 1 Å, so a short one may have no points but its ends and its top. No frequencies were calculated. Each energy is a single point on 27 k-points, with a search for lower electronic states, extrapolated from a smearing of 0.15 eV. There the program solves a few k-points and interpolates to the rest, and the search's trials take a coarser mesh. The other methods are such single points on r²SCAN's deciding structures, on 27 k-points, scaled to their own volume of WSi2: PBEsol (330 eV, lengths × 0.9988) and RPBE (330 eV, lengths × 1.011). Lengths, charges and moments are r²SCAN's. A route is a chain of hops that carries S on without end, at least partly along the named direction, and its migration barrier is its highest point over that defect's lowest form. A guest and its vacancy or extra atom travel together, within about half the cell's width, so routes on which they part are left out. Of the host's atoms only W was sent from site to site, so forms and routes with antisites weren't sought, though any that turned up count. They could raise or lower the barrier. Each migration barrier counts from the lowest state in its own cell, so where the boundary binds the mover it can have a higher one than the crystal and still carry more.", "known_errors": "In random cases without a gap, a second search, twice as hard and on another potential, changed the easiest direction's value by 0.03 eV on average (2% of the mean value), and by over 0.1 eV in 4 of 32, and the other direction's by 0.02 eV on average (1% of the mean value), and by over 0.1 eV in 3 of 32. In tests, mostly of metals' grain boundaries, a new search in a cell of about twice the area changed the easiest direction's value by 0.15 eV on average (8% of the mean value), and by over 0.1 eV in 7 of 12, and the other direction's by 0.13 eV on average (6% of the mean value), and by over 0.1 eV in 3 of 11. One ordered boundary or interface at 0 K isn't a real one, which is more disordered and has many routes. In MoSi2 and WSi2 a defect's energy can converge slowly with the cell's size. So a weak binding's sign may differ at a lower coverage. ", "lab_check": "Too few measurements could be compared to pass or fail our migration barriers in conducting compounds. The mean error of r²SCAN was 1.56 eV for 3 loosely measured activation energies of guests in films of TiN (205% of their size, with all of ours too high). Such measurements disagree widely, and a film may have open gaps between its grains.", "clean_boundary": {"method": "r²SCAN", "crystal": "C11b", "disorientation_deg": 42.16, "energy_J_m2": 1.596, "excess_volume_A": 0.22, "work_of_separation_J_m2": 3.33, "roomiest_hole_radius_A": 2.23, "roomiest_hole_radius_in_the_bulk_A": 1.74, "repeat_in_coincidence_cells": 1, "found_by": "A search of 1,173 trials on interatomic potentials, ranked by the learned PET-MAD, varied the grains' slide, the boundary's number of atoms and its repeat, at the crystal's composition. r²SCAN relaxed the lowest candidates, and this is the lowest of those that ended soundly, or the simplest that ties with it."}, "doubts": ["Some of these results are doubtful; see the notes after them."], "in_the_perfect_crystal": [{"defect": "S in place of W, with one W vacancy", "searched": {"PET-MAD": {"starts": 20, "forms": 23, "paths": 232}, "r²SCAN": {"forms": 2, "paths": 1, "further_tops_looked_at": 4}}, "forms": [{"form": "A", "S": {"neighbours_A": {"Si": [2.26, 2.27, 2.27, 2.27]}, "next_atom_beyond_those_A": 2.9, "Voronoi_volume_A3": 15.6, "from_the_nearest_W_site_A": 1.14, "Bader_charge_e": -1.59}, "emptiest_W_site_before_it_was_emptied": {"neighbours_A": {"Si": [2.61, 2.61, 2.61, 2.61, 2.61, 2.61, 2.61, 2.61, 2.61, 2.61], "W": [3.21, 3.21, 3.21, 3.21]}, "next_atom_beyond_those_A": 4.14, "Voronoi_volume_A3": 13.4}, "nearest_atom_to_that_site_now_A": 2.07, "S_to_that_A": 2.07, "over_the_lowest_form_eV": {"r²SCAN": 0.0}}, {"form": "B", "S": {"neighbours_A": {"Si": [2.08, 2.27, 2.37, 2.38, 2.64]}, "next_atom_beyond_those_A": 3.01, "Voronoi_volume_A3": 13.8, "from_the_nearest_W_site_A": 0.86, "Bader_charge_e": -1.59}, "emptiest_W_site_before_it_was_emptied": {"neighbours_A": {"Si": [2.61, 2.61, 2.61, 2.61, 2.61, 2.61, 2.61, 2.61, 2.61, 2.61], "W": [3.21, 3.21, 3.21, 3.21]}, "next_atom_beyond_those_A": 4.14, "Voronoi_volume_A3": 13.4}, "nearest_atom_to_that_site_now_A": 2.4, "S_to_that_A": 4.39, "over_the_lowest_form_eV": {"r²SCAN": 0.37}}], "main_hops": [{"hop": 1, "between_forms": ["B", "A"], "atoms_that_move_A": [["W", 3.3], ["S", 2.08]], "S_at_the_top": {"neighbours_A": {"Si": [2.2, 2.22, 2.3, 2.48], "W": [2.36]}, "next_atom_beyond_those_A": 3.08, "Voronoi_volume_A3": 14.9, "Bader_charge_e": -1.5}, "top_over_its_two_ends_eV": {"r²SCAN": [5.66, 6.04]}, "top_over_the_lowest_form_eV": {"r²SCAN": 6.04}}], "lowest_route_in_any_direction": {"hops_in_a_repeat": 5, "repeat_A": 3.21, "highest_hop": 1, "migration_barrier_eV": {"r²SCAN": 6.04, "PBEsol": 5.89, "RPBE": 5.55}}}], "at_the_boundary": [{"defect": "S in place of W, with one W vacancy", "searched": {"PET-MAD": {"starts": 86, "forms": 252, "paths": 1052}, "r²SCAN": {"forms": 55, "paths": 28, "further_tops_looked_at": 41}}, "forms": [{"form": "A", "S": {"height_A": 0.83, "neighbours_A": {"Si": [2.19, 2.39], "W": [2.37, 2.44]}, "next_atom_beyond_those_A": 3.23, "Voronoi_volume_A3": 17.5, "from_the_nearest_W_site_A": 2.15, "Bader_charge_e": -1.22}, "emptiest_W_site_before_it_was_emptied": {"height_A": 1.57, "neighbours_A": {"Si": [2.48, 2.57, 2.58, 2.58, 2.6, 2.61, 2.62, 2.63, 2.63]}, "next_atom_beyond_those_A": 3.14, "Voronoi_volume_A3": 14.1}, "nearest_atom_to_that_site_now_A": 1.13, "S_to_that_A": 3.75, "host_atoms_well_off_their_sites": 2, "over_the_lowest_form_eV": {"r²SCAN": 0.0}}, {"form": "B", "S": {"height_A": 1.48, "neighbours_A": {"Si": [2.25, 2.28, 2.39], "W": [2.49]}, "next_atom_beyond_those_A": 2.92, "Voronoi_volume_A3": 15.2, "from_the_nearest_W_site_A": 1.27, "Bader_charge_e": -1.36}, "emptiest_W_site_before_it_was_emptied": {"height_A": 0.0, "neighbours_A": {"Si": [2.47, 2.5, 2.65, 2.65, 2.67, 2.67, 2.7, 2.74, 2.74, 2.75]}, "next_atom_beyond_those_A": 3.27, "Voronoi_volume_A3": 14.5}, "nearest_atom_to_that_site_now_A": 2.11, "S_to_that_A": 3.49, "host_atoms_well_off_their_sites": 2, "over_the_lowest_form_eV": {"r²SCAN": 0.12}}, {"form": "C", "S": {"height_A": 1.95, "neighbours_A": {"Si": [2.28, 2.29, 2.31, 2.33]}, "next_atom_beyond_those_A": 2.85, "Voronoi_volume_A3": 16.4, "from_the_nearest_W_site_A": 1.2, "Bader_charge_e": -1.52}, "emptiest_W_site_before_it_was_emptied": {"height_A": 2.96, "neighbours_A": {"Si": [2.48, 2.57, 2.58, 2.6, 2.6, 2.61, 2.61, 2.61, 2.62]}, "next_atom_beyond_those_A": 3.19, "Voronoi_volume_A3": 13.8}, "nearest_atom_to_that_site_now_A": 2.04, "S_to_that_A": 2.04, "host_atoms_well_off_their_sites": 1, "over_the_lowest_form_eV": {"r²SCAN": 0.86}}, {"form": "D", "S": {"height_A": 1.34, "neighbours_A": {"Si": [2.19], "W": [2.4, 2.45]}, "next_atom_beyond_those_A": 2.84, "Voronoi_volume_A3": 17.7, "from_the_nearest_W_site_A": 1.7, "Bader_charge_e": -1.09}, "emptiest_W_site_before_it_was_emptied": {"height_A": 1.57, "neighbours_A": {"Si": [2.48, 2.57, 2.58, 2.58, 2.6, 2.61, 2.62, 2.63, 2.63]}, "next_atom_beyond_those_A": 3.14, "Voronoi_volume_A3": 14.1}, "nearest_atom_to_that_site_now_A": 0.86, "S_to_that_A": 4.26, "host_atoms_well_off_their_sites": 2, "over_the_lowest_form_eV": {"r²SCAN": 3.23}}, {"form": "E", "S": {"height_A": 2.21, "neighbours_A": {"Si": [2.17, 2.24, 2.5, 2.66], "W": [2.38]}, "next_atom_beyond_those_A": 3.0, "Voronoi_volume_A3": 15.3, "from_the_nearest_W_site_A": 1.41, "Bader_charge_e": -1.38}, "emptiest_W_site_before_it_was_emptied": {"height_A": 0.0, "neighbours_A": {"Si": [2.47, 2.5, 2.65, 2.65, 2.67, 2.67, 2.7, 2.74, 2.74, 2.75]}, "next_atom_beyond_those_A": 3.27, "Voronoi_volume_A3": 14.5}, "nearest_atom_to_that_site_now_A": 0.85, "S_to_that_A": 4.33, "host_atoms_well_off_their_sites": 3, "over_the_lowest_form_eV": {"r²SCAN": 3.24}}, {"form": "F", "S": {"height_A": 0.49, "neighbours_A": {"Si": [2.2, 2.41, 2.47, 2.53], "W": [2.44, 2.54]}, "next_atom_beyond_those_A": 2.94, "Voronoi_volume_A3": 14.1, "from_the_nearest_W_site_A": 0.95, "Bader_charge_e": -1.33}, "emptiest_W_site_before_it_was_emptied": {"height_A": 1.57, "neighbours_A": {"Si": [2.48, 2.57, 2.58, 2.58, 2.6, 2.61, 2.62, 2.63, 2.63]}, "next_atom_beyond_those_A": 3.14, "Voronoi_volume_A3": 14.1}, "nearest_atom_to_that_site_now_A": 0.81, "S_to_that_A": 4.42, "host_atoms_well_off_their_sites": 3, "over_the_lowest_form_eV": {"r²SCAN": 3.75}}], "main_hops": [{"hop": 1, "between_forms": ["D", "F"], "atoms_that_move_A": [["S", 2.21], ["Si", 1.42]], "S_at_the_top": {"height_A": 0.9, "neighbours_A": {"Si": [2.25, 2.25, 2.4], "W": [2.32]}, "next_atom_beyond_those_A": 2.73, "Voronoi_volume_A3": 17.0, "Bader_charge_e": -1.37}, "top_over_its_two_ends_eV": {"r²SCAN": [1.14, 0.62]}, "top_over_the_lowest_form_eV": {"r²SCAN": 4.38}}, {"hop": 2, "between_forms": ["one that isn't listed", "E"], "atoms_that_move_A": [["Si", 2.08], ["Si", 1.67], ["Si", 1.28], ["S", 0.89], ["Si", 0.83]], "S_at_the_top": {"height_A": 1.9, "neighbours_A": {"Si": [2.27, 2.34, 2.37, 2.4], "W": [2.47]}, "next_atom_beyond_those_A": 2.92, "Voronoi_volume_A3": 15.7}, "top_over_the_lowest_form_eV": {"r²SCAN": 4.42}}, {"hop": 3, "between_forms": ["E", "C"], "atoms_that_move_A": [["W", 2.5], ["Si", 2.03], ["Si", 1.97]], "W_at_the_top": {"height_A": 0.66, "neighbours_A": {"Si": [2.41, 2.45, 2.57, 2.6, 2.65, 2.65, 2.72], "W": [2.7]}, "next_atom_beyond_those_A": 3.29, "Voronoi_volume_A3": 16.0}, "top_over_its_two_ends_eV": {"r²SCAN": [1.25, 3.63]}, "top_over_the_lowest_form_eV": {"r²SCAN": 4.49}}, {"hop": 4, "between_forms": ["one that isn't listed", "one that isn't listed"], "atoms_that_move_A": [["W", 1.87], ["Si", 1.77], ["Si", 1.48], ["Si", 1.41]], "W_at_the_top": {"height_A": 0.71, "neighbours_A": {"S": [2.3], "Si": [2.47, 2.57, 2.6, 2.6, 2.6, 2.63, 2.85]}, "next_atom_beyond_those_A": 3.29, "Voronoi_volume_A3": 15.0, "Bader_charge_e": 0.38}, "top_over_the_lowest_form_eV": {"r²SCAN": 4.51}}], "lowest_route_along_[1-20]": {"highest_hop": 4, "migration_barrier_eV": {"r²SCAN": 4.51, "PBEsol": 4.33, "RPBE": 4.14}}, "lowest_route_along_[21-5]": {"highest_hop": 4, "migration_barrier_eV": {"r²SCAN": 4.51, "PBEsol": 4.33, "RPBE": 4.14}}}], "result": {"in the perfect crystal": {"migration_barrier_eV": {"r²SCAN": 6.04, "PBEsol": 5.89, "RPBE": 5.55}}, "along [1-20]": {"migration_barrier_eV": {"r²SCAN": 4.51, "PBEsol": 4.33, "RPBE": 4.14}}, "along [21-5]": {"migration_barrier_eV": {"r²SCAN": 4.51, "PBEsol": 4.33, "RPBE": 4.14}}, "segregation_energy_eV_negative_if_bound": {"r²SCAN": -2.87, "PBEsol": -2.32, "RPBE": -2.35}, "easiest_top_over_the_lowest_state_in_the_perfect_crystal_eV": {"r²SCAN": 1.64, "PBEsol": 2.01, "RPBE": 1.8}, "easiest_direction_less_the_perfect_crystal_eV": {"r²SCAN": -1.53, "PBEsol": -1.56, "RPBE": -1.41}, "agreement": "The methods agree on the sign. In r²SCAN, PBEsol and RPBE the migration barrier is lower along the boundary. They span 0.15 eV, or 10% of the largest.", "with_the_segregation_energy_counted": {"about": "That difference plus the segregation energy is the change in the activation energy of the flux that this defect carries, while it's dilute and in equilibrium with the perfect crystal. A strongly bound one soon fills its sites, and then gains less. Another defect may carry more.", "easiest_direction_less_the_perfect_crystal_eV": {"r²SCAN": -4.4, "PBEsol": -3.88, "RPBE": -3.75}, "agreement": "The methods agree on the sign. In r²SCAN, PBEsol and RPBE that flux has a lower activation energy along the boundary. They span 0.65 eV, or 15% of the largest."}, "log10_rates": {"about": "The common logarithm of (kT/h) exp(−E/kT), per second, with that migration barrier as E. The prefactor is assumed, and entropies and correlation are left out, so it may be off by a few powers of ten. It's for a defect that is already there.", "at_100_C": {"easiest direction": {"r²SCAN": -48.0, "PBEsol": -45.6, "RPBE": -43.0, "spread": 5.0}, "perfect crystal": {"r²SCAN": -68.7, "PBEsol": -66.7, "RPBE": -62.1, "spread": 6.6}}, "at_400_C": {"easiest direction": {"r²SCAN": -20.6, "PBEsol": -19.3, "RPBE": -17.8, "spread": 2.8}, "perfect crystal": {"r²SCAN": -32.1, "PBEsol": -31.0, "RPBE": -28.4, "spread": 3.7}}}}, "structures": {"of": "S in place of W, with one W vacancy, at the boundary, relaxed in r²SCAN", "cell_A": [[9.3358, 3.9674, 0.0], [-2.8725, 7.9348, 0.0], [0.0, 0.0, 25.8618]], "boundary_at_z_A": 12.93, "symbols": "Si Si Si Si Si Si Si Si Si Si Si Si Si Si Si Si Si Si W W W W W W W W W Si Si Si Si Si Si Si Si Si Si Si Si Si Si Si Si Si Si Si Si Si Si Si Si Si Si Si Si Si Si Si Si Si Si Si Si Si Si Si Si Si Si Si Si Si Si Si Si Si Si Si Si Si Si Si Si Si Si Si Si Si Si Si Si Si Si Si Si Si Si Si Si Si Si Si Si Si Si Si Si Si Si Si Si Si Si Si Si Si Si W W W W W W W W W W W W W W W W W W W W W W W W W W W W W W W W W W W W W W W W W W W S", "lowest_form_A": [[1.05, 0.14, 0.0], [3.85, -2.56, 0.0], [2.86, 1.69, 1.21], [5.04, 0.48, 1.99], [5.04, 0.48, 23.87], [2.86, 1.69, 24.65], [3.21, 4.11, 0.0], [6.0, 1.41, 0.0], [5.01, 5.66, 1.21], [7.2, 4.45, 1.99], [7.2, 4.45, 23.87], [5.01, 5.66, 24.65], [5.36, 8.08, 0.0], [8.16, 5.38, 0.0], [7.16, 9.62, 1.21], [9.35, 8.41, 1.99], [9.35, 8.41, 23.87], [7.16, 9.62, 24.65], [5.83, -1.08, 0.0], [2.89, -0.89, 1.57], [2.89, -0.89, 24.29], [7.98, 2.88, 0.0], [5.04, 3.08, 1.57], [5.04, 3.08, 24.29], [10.14, 6.85, 0.0], [7.2, 7.05, 1.57], [7.2, 7.05, 24.29], [5.07, -2.06, 2.44], [2.13, 0.74, 3.42], [4.32, 2.18, 3.85], [4.31, -2.95, 4.82], [1.45, 2.45, 5.24], [3.6, 1.27, 6.21], [3.6, -1.27, 6.68], [5.74, -2.43, 7.62], [2.89, 2.95, 8.07], [2.87, -2.19, 9.0], [5.05, -0.74, 9.46], [2.16, 2.06, 10.38], [2.1, -0.31, 11.02], [4.63, -1.61, 11.74], [6.2, -0.13, 13.05], [3.19, 2.36, 12.94], [4.26, -1.69, 14.09], [2.12, -0.49, 14.92], [2.1, 1.98, 15.37], [5.03, -0.78, 16.37], [2.85, -2.18, 16.83], [2.86, 2.94, 17.76], [5.73, -2.45, 18.24], [3.58, -1.28, 19.19], [3.58, 1.26, 19.65], [1.44, 2.44, 20.62], [4.3, -2.96, 21.04], [4.31, 2.17, 22.01], [2.13, 0.74, 22.45], [5.06, -2.06, 23.43], [7.22, 1.91, 2.44], [4.29, 4.71, 3.42], [6.47, 6.14, 3.86], [6.46, 1.02, 4.83], [3.6, 6.42, 5.25], [5.74, 5.24, 6.22], [5.75, 2.7, 6.68], [7.88, 1.54, 7.64], [5.03, 6.92, 8.08], [5.02, 1.8, 9.05], [7.17, 3.22, 9.49], [4.33, 6.06, 10.46], [4.31, 3.48, 11.02], [6.5, 2.31, 11.71], [8.51, 3.63, 13.66], [5.54, 6.55, 12.92], [6.42, 2.28, 14.14], [4.31, 3.45, 14.92], [4.24, 6.02, 15.4], [7.16, 3.2, 16.4], [5.0, 1.78, 16.82], [5.01, 6.91, 17.78], [7.88, 1.51, 18.23], [5.74, 2.69, 19.18], [5.73, 5.23, 19.64], [3.59, 6.4, 20.61], [6.45, 1.01, 21.04], [6.46, 6.14, 22.01], [4.28, 4.71, 22.44], [7.22, 1.9, 23.42], [9.37, 5.87, 2.44], [6.44, 8.68, 3.42], [8.63, 10.11, 3.85], [8.61, 4.99, 4.83], [5.76, 10.38, 5.26], [7.9, 9.21, 6.21], [7.91, 6.67, 6.68], [10.06, 5.51, 7.6], [7.18, 10.89, 8.09], [7.17, 5.8, 9.05], [9.28, 7.17, 9.47], [6.37, 10.02, 10.46], [6.47, 7.51, 10.9], [9.54, 8.22, 11.56], [10.68, 7.62, 13.51], [7.99, 9.78, 12.35], [8.58, 6.28, 14.2], [6.42, 7.45, 14.96], [6.47, 9.96, 15.43], [9.32, 7.16, 16.43], [7.15, 5.76, 16.83], [7.18, 10.87, 17.79], [10.06, 5.48, 18.26], [7.89, 6.66, 19.19], [7.89, 9.2, 19.65], [5.75, 10.37, 20.61], [8.61, 4.98, 21.04], [8.62, 10.1, 22.01], [6.44, 8.67, 22.45], [9.37, 5.87, 23.43], [2.15, 3.32, 2.94], [4.31, -0.4, 4.33], [1.45, -0.12, 5.75], [5.74, 0.14, 7.13], [2.87, 0.36, 8.58], [5.07, -3.29, 9.94], [4.34, 0.86, 11.34], [4.3, 0.86, 14.57], [5.01, -3.35, 15.86], [2.86, 0.37, 17.32], [5.73, 0.12, 18.72], [1.43, -0.14, 20.12], [4.3, -0.4, 21.53], [2.14, 3.31, 22.92], [4.3, 7.28, 2.95], [6.46, 3.57, 4.33], [3.6, 3.84, 5.75], [7.89, 4.11, 7.15], [5.02, 4.37, 8.57], [7.18, 0.66, 9.93], [6.42, 4.88, 11.32], [3.6, 5.03, 12.97], [6.42, 4.86, 14.55], [7.17, 0.64, 15.91], [5.0, 4.36, 17.29], [7.89, 4.09, 18.71], [3.58, 3.83, 20.11], [6.46, 3.56, 21.53], [4.29, 7.28, 22.91], [6.45, 11.25, 2.95], [8.62, 7.54, 4.33], [5.76, 7.82, 5.76], [10.06, 8.07, 7.14], [7.17, 8.35, 8.55], [9.35, 4.63, 9.88], [5.62, 9.07, 13.0], [8.56, 8.8, 14.6], [9.33, 4.59, 15.91], [7.16, 8.31, 17.33], [10.05, 8.06, 18.72], [5.74, 7.8, 20.12], [8.61, 7.53, 21.53], [6.45, 11.24, 22.92], [-0.63, 1.18, 12.1]], "top_of_the_easiest_route_A": [[1.05, 0.14, 0.0], [3.85, -2.56, 0.0], [2.86, 1.69, 1.21], [5.04, 0.48, 1.99], [5.04, 0.48, 23.87], [2.86, 1.69, 24.65], [3.21, 4.11, 0.0], [6.0, 1.41, 0.0], [5.01, 5.66, 1.21], [7.2, 4.45, 1.99], [7.2, 4.45, 23.87], [5.01, 5.66, 24.65], [5.36, 8.08, 0.0], [8.16, 5.38, 0.0], [7.16, 9.62, 1.21], [9.35, 8.41, 1.99], [9.35, 8.41, 23.87], [7.16, 9.62, 24.65], [5.83, -1.08, 0.0], [2.89, -0.89, 1.57], [2.89, -0.89, 24.29], [7.98, 2.88, 0.0], [5.04, 3.08, 1.57], [5.04, 3.08, 24.29], [10.14, 6.85, 0.0], [7.2, 7.05, 1.57], [7.2, 7.05, 24.29], [5.08, -2.06, 2.43], [2.15, 0.75, 3.42], [4.34, 2.19, 3.85], [4.34, -2.93, 4.81], [1.48, 2.46, 5.25], [3.62, 1.31, 6.21], [3.64, -1.24, 6.66], [5.78, -2.46, 7.69], [2.96, 3.04, 8.1], [2.95, -2.14, 9.02], [5.08, -0.81, 9.35], [2.2, 1.89, 10.66], [2.31, -0.53, 10.98], [5.2, 0.1, 11.47], [6.21, -0.27, 13.59], [3.82, 1.72, 12.38], [4.13, -1.64, 14.15], [2.04, -0.52, 14.99], [2.04, 2.05, 15.37], [4.94, -0.81, 16.41], [2.77, -2.21, 16.83], [2.81, 2.92, 17.78], [5.69, -2.48, 18.25], [3.54, -1.3, 19.19], [3.54, 1.24, 19.66], [1.4, 2.42, 20.61], [4.27, -2.97, 21.04], [4.29, 2.16, 22.02], [2.11, 0.73, 22.45], [5.05, -2.07, 23.43], [7.23, 1.91, 2.43], [4.3, 4.72, 3.41], [6.49, 6.16, 3.86], [6.49, 1.03, 4.81], [3.63, 6.42, 5.26], [5.77, 5.26, 6.22], [5.8, 2.71, 6.66], [7.94, 1.56, 7.63], [5.08, 6.94, 8.08], [5.09, 1.83, 8.97], [7.23, 3.25, 9.51], [4.45, 5.9, 10.42], [4.61, 3.98, 12.48], [6.72, 2.36, 11.76], [8.36, 3.78, 13.11], [5.25, 6.35, 12.87], [6.31, 2.22, 14.09], [4.19, 3.43, 15.01], [4.22, 5.93, 15.46], [7.12, 3.16, 16.37], [4.96, 1.76, 16.88], [4.97, 6.88, 17.78], [7.84, 1.49, 18.25], [5.7, 2.67, 19.21], [5.7, 5.21, 19.66], [3.56, 6.38, 20.62], [6.43, 1.0, 21.05], [6.45, 6.13, 22.02], [4.26, 4.7, 22.45], [7.21, 1.9, 23.43], [9.38, 5.88, 2.44], [6.46, 8.69, 3.42], [8.65, 10.12, 3.86], [8.64, 5.0, 4.83], [5.78, 10.4, 5.26], [7.93, 9.23, 6.23], [7.93, 6.68, 6.67], [10.11, 5.53, 7.64], [7.24, 10.91, 8.1], [7.23, 5.78, 9.04], [9.28, 7.16, 9.39], [6.54, 10.0, 10.5], [6.52, 7.45, 10.99], [8.75, 6.26, 11.74], [10.53, 7.67, 13.4], [7.68, 10.45, 12.9], [8.51, 6.19, 14.15], [6.39, 7.38, 14.91], [6.34, 9.94, 15.39], [9.27, 7.14, 16.39], [7.09, 5.71, 16.83], [7.11, 10.85, 17.79], [9.98, 5.46, 18.23], [7.85, 6.64, 19.19], [7.85, 9.18, 19.65], [5.72, 10.35, 20.62], [8.58, 4.96, 21.04], [8.6, 10.1, 22.01], [6.42, 8.66, 22.45], [9.36, 5.86, 23.43], [2.16, 3.32, 2.94], [4.33, -0.38, 4.32], [1.48, -0.1, 5.77], [5.79, 0.16, 7.12], [2.94, 0.46, 8.6], [1.34, 1.05, 13.04], [4.19, 0.88, 14.69], [4.95, -3.35, 15.91], [2.78, 0.35, 17.34], [5.7, 0.1, 18.73], [1.39, -0.16, 20.12], [4.28, -0.42, 21.53], [2.12, 3.3, 22.91], [4.32, 7.29, 2.94], [6.49, 3.59, 4.32], [3.63, 3.85, 5.72], [7.95, 4.12, 7.15], [5.11, 4.4, 8.49], [7.23, 0.68, 9.94], [6.67, 4.88, 11.35], [2.59, 5.55, 12.22], [6.35, 4.78, 14.53], [7.11, 0.57, 15.87], [4.97, 4.31, 17.34], [7.84, 4.06, 18.72], [3.55, 3.81, 20.12], [6.44, 3.55, 21.54], [4.28, 7.27, 22.92], [6.47, 11.26, 2.95], [8.65, 7.55, 4.34], [5.79, 7.83, 5.74], [10.08, 8.09, 7.12], [7.22, 8.37, 8.58], [9.44, 4.66, 9.94], [8.78, 8.79, 11.34], [5.69, 8.95, 12.97], [8.52, 8.77, 14.55], [9.24, 4.57, 15.91], [7.1, 8.29, 17.3], [10.0, 8.04, 18.71], [5.7, 7.78, 20.12], [8.59, 7.52, 21.53], [6.43, 11.24, 22.92], [4.69, -3.82, 10.6]]}, "notes_on_the_results": {"doubts": ["For S in place of W, with one W vacancy, at the boundary: its route along [1-20] passes a form with an atom on another element's site, and such routes weren't sought systematically.", "For S in place of W, with one W vacancy, at the boundary: its route along [21-5] passes a form with an atom on another element's site, and such routes weren't sought systematically.", "For S in place of W, with one W vacancy, at the boundary: its highest hop along [1-20] moves 4 atoms at once, by 6.5 Å in all, in a cell only 8.4 Å wide, so its barrier may depend on that width.", "For S in place of W, with one W vacancy, at the boundary: its highest hop along [21-5] moves 4 atoms at once, by 6.5 Å in all, in a cell only 8.4 Å wide, so its barrier may depend on that width.", "In the perfect crystal a lone W vacancy's lowest route passes through antisites in r²SCAN. Those weren't sought systematically beside the guest, so the guest's barrier may be too high, and its values don't compare with that vacancy's."]}, "run_times": ["search for forms and paths on the learned potential PET-MAD (161 atoms): 7,669 s on 16 vCPUs (AMD EPYC).", "force constants on the learned potential PET-MAD, from which DFT's optimiser starts, 17 runs (161 atoms): 47 to 588 s each on 8 vCPUs (AMD EPYC, Intel Xeon).", "r²SCAN relaxations of forms, paths and saddles in the DFT code, 22 runs (161 atoms): 18 to 293 s each on one H100.", "search for forms and paths on the learned potential PET-MAD, 24 runs (80 to 161 atoms): 2 to 3,646 s each on 8 vCPUs (AMD EPYC, Intel Xeon).", "r²SCAN single point, with a search for lower electronic states, in the DFT code, 12 runs (161 to 432 atoms): 29 to 53 s each on one H100.", "PBEsol stresses of the perfect crystal, for its lattice, in the DFT code (3 atoms): 22 s on 16 vCPUs (AMD EPYC).", "PBEsol single point, with a search for lower electronic states, in the DFT code, 5 runs (161 to 432 atoms): 18 to 29 s each on one H100.", "RPBE stresses of the perfect crystal, for its lattice, in the DFT code (3 atoms): 25 s on 16 vCPUs (AMD EPYC).", "RPBE single point, with a search for lower electronic states, in the DFT code, 6 runs (161 to 432 atoms): 17 to 31 s each on one H100.", "r²SCAN single point, with a search for lower electronic states, in the DFT code (162 atoms): 24 s on one H200.", "PBEsol single point, with a search for lower electronic states, in the DFT code (162 atoms): 15 s on one H200.", "r²SCAN relaxations of forms, paths and saddles in the DFT code, 5 runs (80 atoms): 50 to 581 s each on 8 vCPUs (AMD EPYC 9755, Intel Xeon, Intel Xeon 6975P-C).", "r²SCAN single point, with a search for lower electronic states, in the DFT code, 5 runs (80 to 81 atoms): 194 to 401 s each on 8 vCPUs (AMD EPYC, AMD EPYC 9755).", "PBEsol single point, with a search for lower electronic states, in the DFT code, 4 runs (80 to 81 atoms): 87 to 169 s each on 8 vCPUs (AMD EPYC, AMD EPYC 9755, Intel Xeon 6975P-C).", "RPBE single point, with a search for lower electronic states, in the DFT code, 4 runs (80 to 81 atoms): 112 to 167 s each on 8 vCPUs (AMD EPYC, AMD EPYC 9755, Intel Xeon 6975P-C).", "r²SCAN relaxation (80 atoms): 43 s on 8 vCPUs (AMD EPYC 9755).", "r²SCAN relaxation (431 atoms): 15 s on one H100."]}